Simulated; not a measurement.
{"formula": "Y2ZnB2", "space_group": "Cmmm", "property": "relaxed structure and formation energy", "method": {"name": "r²SCAN", "program": "dft", "known_error": "On alloys and other crystals with few anions or none in our tests, it missed measured formation enthalpies by 0.05 eV per atom and volumes by 1.5% on average. Its competing phases and elements may have used any of our builds. Put on one zero, their energies agreed within 0.13 meV per atom in nine of ten, but about one magnetic run in fifty ended in another state."}, "notes": ["A learned potential took the relaxation's first steps, and DFT finished it. No distortion of lower symmetry was looked for, except any that an order of spins or orbitals brings, so the crystal may be unstable against one.", "The hull is built from a list of measured and predicted phases of these elements, in the same method. Most of those were relaxed by a learned potential and then loosely by DFT, which in a few left the potential's cell as it was.", "In our tests the cohesive energies of 22 transition metals missed by 0.4 eV per atom on average, and a compound carries its elements' errors in proportion.", "The states at the Fermi level are averaged over about 0.1 eV.", "The formation energy is relative to hcp Y (ferromagnetic in r²SCAN, unlike the real metal; the moments lower that metal by about 40 meV per Y atom), hcp Zn and α-rhombohedral B.", "Our list of phases has no other structure of this formula, so none was compared."], "caution": "Some of these results are doubtful; see the notes after them.", "structure": {"cell": {"a": 3.227, "b": 13.883, "c": 3.702}, "sites": [["Y", "4i", 0, 0.1348, 0], ["Zn", "2c", 0.5, 0, 0.5], ["B", "4j", 0, 0.2722, 0.5]], "relaxed_in": "r²SCAN", "before_relaxation": {"source": "a calculated one from the Open Quantum Materials Database", "space_group": "Cmmm", "cell": {"a": 3.223, "b": 13.976, "c": 3.705}, "sites": [["Y", "4i", 0, 0.1365, 0], ["Zn", "2c", 0.5, 0, 0.5], ["B", "4j", 0, 0.272, 0.5]]}}, "values": {"formation_energy_eV_per_atom": -0.469, "energy_above_hull_meV_per_atom": 62, "cohesive_energy_eV_per_atom": 4.89, "band_gap_eV": 0.0, "states_at_fermi_level_per_eV_per_atom": 0.57, "unenhanced_sommerfeld_coefficient_mJ_per_K2_per_mol_of_atoms": 1.35, "density_g_per_cm3": 5.3, "volume_Å3_per_atom": 16.59, "magnetic_order": "ferromagnetic", "kind_of_order_is_decided_in_this_method": true, "net_moment_μB_per_formula_unit": 0.53, "dimensions_of_bonding": 3, "is_polar": false, "nearest_neighbours_Å": {"B–B": 1.73, "Y–B": 2.66, "Y–Zn": 3.09}, "neighbours": {"Y": "6 B (2 at 2.66 and 4 at 2.77 Å), 4 Zn at 3.09 Å and 4 Y (2 at 3.23 and 2 at 3.58 Å)", "Zn": "8 Y at 3.09 Å, 2 B at 3.16 Å and 2 Zn at 3.23 Å", "B": "2 B at 1.73 Å (138° apart) and 6 Y (2 at 2.66 and 4 at 2.77 Å)"}, "lowest_mixture_of_other_formulas": [{"formula": "YB2", "space_group": "P6/mmm", "share_of_atoms": 0.6, "formation_energy_eV_per_atom": -0.629, "structure_is_from": "the Materials Project"}, {"formula": "YZn", "space_group": "Pm-3m", "share_of_atoms": 0.4, "formation_energy_eV_per_atom": -0.385, "structure_is_from": "the Materials Project"}], "energy_above_that_mixture_meV_per_atom": 62}, "notes_on_the_results": {"notes": ["DFT often gives a metal weak moments that the real one lacks, so this one's may not be real."]}, "run_times": {"relaxation_and_ground_state": ["The learned potential PET-MAD, first guess at the structure, which DFT may not use (5 atoms): 10 s on 4 vCPUs (AMD EPYC).", "r²SCAN single point, 11 runs: from 6 s (5 atoms, 480 k-points, light settings) to 23 s (5 atoms, 1,050 k-points, spin-polarised) on 4 vCPUs (AMD EPYC), summing to 2.4 min.", "r²SCAN single point, 2 runs (10 atoms, 240 k-points, spin-polarised, light settings): 6 to 9 s each on 16 vCPUs (AMD EPYC).", "r²SCAN relaxation (5 atoms, 450 k-points, 6 steps): 14 s on 4 vCPUs (AMD EPYC).", "r²SCAN relaxation (5 atoms, 450 k-points, spin-polarised, 5 steps): 13 s on 16 vCPUs (AMD EPYC).", "r²SCAN single point with band energies (5 atoms, 1,050 k-points, bands at 400 k-points, spin-polarised): 13 s on 16 vCPUs (AMD EPYC).", "Together these used 22 vCPU-minutes."]}}